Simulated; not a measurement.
{"formula": "La3Pt8Sb", "space_group": "R3m", "property": "orbital make-up of the electronic states", "method": {"name": "r²SCAN, with Löwdin's projections of the states", "program": "our DFT code", "known_error": "In our tests on 61 crystals, our DFT code and VASP agreed within 0.05 eV on a centre and 1 point on a share nine times in ten, but another choice of orbitals often changes a share by 10 to 60% of itself, and typically moves a centre by 0.1 eV, or by 0.3 for an early metal's d and 0.7 for a metal's p."}, "notes": ["Our DFT code projects the states on free atoms' orbitals, made orthogonal by Löwdin's method, and our own script averages over energy, so counts and shares are approximate.", "A shell's centre is the mean energy of the middle 80% of its filled states, over all its element's atoms, and its marks are the means around their 10% and 90% points. Its count includes its share of the bonds, so a formally empty shell has one too.", "Energies are from the Fermi level, and states are counted down to −12 eV, or −17 for La 5d, Sb 5s and Sb 5p. A shell may have gaps between its marks, so its centre is a mean and needn't be a level. Weight in a distant band can pull a mark far out, and the centre too.", "Densities of states are of both spins, and are converged to about 5%, except beside narrow peaks and in dips. Those at the Fermi level are averaged over about 0.1 eV, so beside a steep edge they take in its tail.", "The rest of the states lies in shells that aren't named, such as most elements' outer s, or in no orbital, as between the atoms. Most metals' empty p shells aren't projected on, so their neighbours' counts and shares take in part of that weight.", "The d shell of La is wide enough to take in part of the neighbours' states, so its weight in the filled states and at the Fermi level can be too high.", "The f shell of La is empty in the free atom, so its count is mixed in from other states, and its weight in the filled states and at the Fermi level depends much on the projection.", "These states are calculated without spin–orbit coupling, which would split Pt 5d and Sb 5p."], "values": {"filled_shells": {"La 5d": {"electrons_per_atom": 2.1, "centre_eV": -3.44, "lower_mark_eV": -6.2, "upper_mark_eV": -0.6}, "La 4f": {"electrons_per_atom": 0.2, "centre_eV": -2.51, "lower_mark_eV": -4.9, "upper_mark_eV": -0.5}, "Pt 5d": {"electrons_per_atom": 8.9, "centre_eV": -3.45, "lower_mark_eV": -5.4, "upper_mark_eV": -1.5}, "Sb 5s": {"electrons_per_atom": 1.6, "centre_eV": -9.61, "lower_mark_eV": -10.9, "upper_mark_eV": -3.0}, "Sb 5p": {"electrons_per_atom": 3.2, "centre_eV": -3.64, "lower_mark_eV": -6.2, "upper_mark_eV": -0.5}}, "states_at_the_fermi_level_per_eV_per_atom": 0.54, "mean_states_per_eV_per_atom_in_ranges_from_the_fermi_level": {"−1.5 to 0 eV": 0.55, "−0.3 to 0 eV": 0.49, "0 to 0.3 eV": 0.61, "0 to 1.5 eV": 0.53}, "shares_at_the_fermi_level_percent": {"Pt 5d": 46, "La 5d": 18, "Sb 5p": 12, "La 4f": 3, "the rest": 21}, "states_at_the_fermi_level_per_eV_per_atom_of_its_element": {"La 5d": 0.4, "La 4f": 0.06, "Pt 5d": 0.37, "Sb 5s": 0.022, "Sb 5p": 0.74}}, "structure": {"cell": {"a": 5.577, "c": 26.964}, "sites": [["La", "3a", 0, 0, 0], ["La", "3a", 0, 0, 0.133], ["La", "3a", 0, 0, 0.5272], ["Pt", "3a", 0, 0, 0.3208], ["Pt", "3a", 0, 0, 0.8238], ["Pt", "9b", 0.1613, 0.8387, 0.41], ["Pt", "9b", 0.1694, 0.8306, 0.904], ["Sb", "3a", 0, 0, 0.6645]], "relaxed_in": "r²SCAN", "starting_structure": "a calculated one from the Alexandria database"}, "ground_state": {"method": "r²SCAN", "program": "our DFT code", "energy_above_hull_meV_per_atom": 63, "magnetic_order": "none"}, "notes_on_the_results": {"notes": ["Within 1.5 eV of the Fermi level the density of states, per eV and atom and averaged over about 0.1 eV, is highest (0.96) at the lower end of that range. Within 1.5 eV of the Fermi level it is lowest (0.25) at +0.80 eV."]}, "run_times": {"this_property": ["Our DFT code, r²SCAN single point with density of states (12 atoms, 8×8×8 k-mesh, 14×14×14 k-mesh for the density of states): 91 s on 16 vCPUs (AMD EPYC)."]}}